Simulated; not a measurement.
{"step": "Ru(dmbd)(CO)3* → Ru(CH3C(CH)C(CH2)CH3)(CO)3* + H*", "covered_by": "dmbd*, 2 in the cell, or 1.2 a nm²", "abbreviations": {"dmbd": "2,3-dimethylbutadiene, C6H10"}, "face": "CsCl-type RuSi(110)", "about": "Part of a network of reactions for the thermal atomic layer deposition of RuSi on itself. The slab was cut from the crystal at rev-vdW-DF2's lattice (a = 2.931 Å), and is 6.3 Å thick, with its lowest 50% of atoms held and Ru and Si outermost. In rev-vdW-DF2 it had the lowest surface energy of 8 endings of 5 low-index faces that aren't polar, each in its smallest cell, at chemical potentials midway between those of the film's equilibria with its two neighbouring solids. In rev-vdW-DF2's tests of this slab with Cl, CO and an adatom, a finer k-mesh than the energies' moved an energy of adsorption by up to 0.03 eV (1.5%), a wider cell (where the site was the same) by 0.02 eV (1.1%), and more held layers by 0.04 eV (2.2%), where the percentages are of those energies' mean size. The film is taken to be this form of the crystal, though it may grow in another, or be amorphous.", "method": "Plane-wave PAW DFT in our DFT code. rev-vdW-DF2 made the structures and vibrations, from starts that learned potentials proposed, and r²SCAN+rVV10, optB88-vdW and RPBE are single points on those structures. optB88-vdW is close kin to rev-vdW-DF2, so their agreement shows little. RPBE has no dispersion, so it binds large fragments too weakly, to the slab and to each other. A star marks what is adsorbed. Energies are electronic, with no zero-point energy unless they say so. PET-MAD ran with D3 dispersion. The slab is Ru56Si56, with its lowest 56 atoms held, in a cell of 1.70 nm² by 25 Å, with a dipole correction. Its k-mesh is 2×2 shifted for structures and 3×3 for energies, which are extrapolated from a Gaussian smearing of 0.2 eV. Each energy had a search for lower electronic states. rev-vdW-DF2's also tested for a magnet, and the other methods have spin only where it found one. In a bond or a structure the slab's atoms are marked (s) and the layer's (l), and z is from the slab's highest atom under the layer alone. Atoms count as bonded within 1.22 times the sum of their covalent radii plus 0.1 Å, and hollows of different stacking aren't told apart. Wavenumbers are with the slab held still, so by the reduced mass the stretch of a bond to one of its atoms is too low, by up to about half where that atom is much the lighter. The layer is held still too, so the stretch of a heavy atom's bond to one of its light atoms can be several times too low. The layer's copies are spectators, and whatever the equation names is added to them. Every structure has that same count, which stay whole on the slab but are arranged anew, and its energy is taken against the layer alone, as its own search arranged it, which needn't be the lowest way. What is added can squeeze the spectators into the rest of a small cell, which can cost more than on a wide face at this coverage. Only a metal atom that is added, bare or in a complex, may bond to spectators, and not if one of its ligands is their like. Any other bond to one counts as another species, and so as another step. Whether such a layer would form, or last at a process's temperature, isn't tested here. Each reactant and product is at its lowest found, in a cell of its own with the whole layer. But Ru(dmbd)(CO)3* was sought by landing the free molecule, so a lower form may lie behind a barrier. A path may pass through such a form, and the values still count from the given one.", "the_layer_alone_in_rev-vdW-DF2": {"copies_by_their_bonds": {"C to 1 Ru (×4)": 2}}, "search": "The learned potential PET-MAD began 18 scans and 40 guesses with the bonds half made, tried tops in 64 further arrangements of the spectators, and refined the lowest. DFT tried 3 of its lowest paths, and a lower one may exist. Moves between sites, of the spectators too, are taken to be faster than the step.", "known_errors": ["Against 15 barriers of small molecules on Ru, Rh, Ir and NiAl, derived from measurements (three are those of functionals that match molecular beams, one of them RPBE), the mean absolute error was 0.41 eV (46% of the mean size) in rev-vdW-DF2, 0.50 (55%) in r²SCAN+rVV10, 0.35 (39%) in optB88-vdW and 0.16 (18%) in RPBE. On average rev-vdW-DF2 put the 7 from the gas 0.56 eV (77%) too low, the 5 splittings on the surface 0.29 eV (31%) too low and the 3 recombinations 0.28 eV (22%) too high. In rev-vdW-DF2, 29 differences between them of over 0.2 eV (0.87 on average) were 58% off, and 86% had the right sign. So rev-vdW-DF2 missed our pass mark (0.2 eV and 25%, with differences under 50% off and 85% right in sign). RPBE met it. Trends between faces are barely tested. No measured case had a halogen, a precursor or a large ligand, or was on Mo or a silicide.", "In all 26 whole reactions that were checked against tabulated enthalpies (of metal halides, carbonyls and RuO₄), all four methods put the way from the gaseous precursor to the film too far uphill, by a mean 1.6 to 1.9 eV a molecule (47% to 57% of the mean size). Their spread doesn't show this error, and how it's shared among the steps is unknown.", "That check is of clean faces. Among spectators only two values were checked, water's binding among O on Ru and CO's barrier to burning among O on Rh (with 0.44 of a layer, against the measured 0.5), and the mean absolute error was 0.18 eV (20% of the mean size) in rev-vdW-DF2, 0.33 (37%) in r²SCAN+rVV10, 0.18 (21%) in optB88-vdW and 0.27 (30%) in RPBE. These are too few for a pass.", "A lower arrangement may exist. A fragment that is no step's reactant has seldom had such a start.", "Of 161 random states and tops on covered faces, a search twice as long from another seed found one lower by over 0.1 eV for 29 (18%), by 1.12 eV at most, and only a higher one for 25. It found one for 1 of the 2 that had none.", "In 14 random cases with no spin in the narrower cells, VASP's r²SCAN+rVV10 gave the saddles' heights over their two ends within 0.008 eV of this program's on average (1.0% of their mean size), and 0.04 eV at worst."], "outcome": "The top is a saddle that was converged on DFT's forces, with a negative curvature along its mode. DFT relaxations from its two sides gave the structures before and after it. Those could stop at 0.05 eV/Å, so either may be a shelf and no true minimum.", "top_above_the_reactants_eV": {"covered": {"rev-vdW-DF2": 1.12, "r²SCAN+rVV10": 1.13, "optB88-vdW": 1.25, "RPBE": 1.75, "range": "0.63 eV, 48% of their mean size (0.13 eV without RPBE)"}, "clean": {"rev-vdW-DF2": 1.01, "r²SCAN+rVV10": 1.09, "optB88-vdW": 1.11, "RPBE": 1.32}}, "top_above_the_free_molecule_eV": {"covered": {"rev-vdW-DF2": 0.36, "r²SCAN+rVV10": 0.29, "optB88-vdW": 0.28, "RPBE": 2.09, "range": "1.81 eV, 240% of their mean size (0.08 eV without RPBE)", "signs": "agree"}, "clean": {"rev-vdW-DF2": 0.21, "r²SCAN+rVV10": 0.09, "optB88-vdW": 0.22, "RPBE": 1.87}}, "rise_of_the_top_from_the_clean_face_eV": {"rev-vdW-DF2": 0.16, "r²SCAN+rVV10": 0.2, "optB88-vdW": 0.06, "RPBE": 0.21, "range": "0.15 eV, 95% of their mean size (0.14 eV without RPBE)", "signs": "agree"}, "rates": {"about": "By transition-state theory, at kT/h over the highest in free energy of the top and the two sides, with no tunnelling, diffusion or count of equivalent paths. Where two fragments meet, a constant is per site, and is to be multiplied by both coverages. The adsorbate's atoms vibrate harmonically on a rigid slab, with imaginary modes and those under 50 cm⁻¹ raised to that, which understates the entropy of what is loosely bound. They leave out the layer's own vibrations and the entropy of its arrangements. The products apart have no energy here, so no rise to them is counted.", "°C": [200, 300, 400], "forward": {"rev-vdW-DF2_zero_point_change_to_the_top_eV": -0.19, "rev-vdW-DF2_prefactor_over_the_top_at_300_°C_per_s": "2.2e+12", "log10_rate_constant_per_s": {"rev-vdW-DF2": [2.4, 4.2, 5.5], "r²SCAN+rVV10": [2.3, 4.1, 5.4], "optB88-vdW": [1.0, 3.1, 4.5], "RPBE": [-4.3, -1.3, 0.8], "range": [6.7, 5.5, 4.7], "range_without_RPBE": [1.4, 1.1, 1.0]}}, "from_the_gas": {"about": "Of an ideal gas that is trapped at every collision, and then either leaves or takes this step, on 15 sites a nm². It assumes a free way to where the path begins, which may be a ready hole in the layer, so the real chance may be orders of magnitude lower.", "collisions_per_site_and_s_at_10_Pa": [4900.0, 4500.0, 4100.0], "log10_chance_per_collision_if_the_way_in_is_free": {"rev-vdW-DF2": [-7.9, -7.3, -6.8], "r²SCAN+rVV10": [-7.0, -6.6, -6.3], "optB88-vdW": [-6.9, -6.5, -6.2], "RPBE": [-26.2, -22.4, -19.7], "range": [19.3, 15.9, 13.5], "range_without_RPBE": [1.0, 0.8, 0.6]}}}, "in_rev-vdW-DF2": {"apart": {"Ru(dmbd)(CO)3*": "it lies clear of the slab", "H*": "H to 1 Ru"}, "along_the_path": {"before": {"eV_against_the_top_on_the_structures_mesh": -1.19, "parting_C11–H13_Å": 1.1, "bonded": "no bond to the slab"}, "top": {"eV_against_the_top_on_the_structures_mesh": 0.0, "parting_C11–H13_Å": 1.92, "bonded": "C to 1 Ru; H to 1 Ru"}, "after": {"eV_against_the_top_on_the_structures_mesh": -0.01, "parting_C11–H13_Å": 2.19, "bonded": "C to 1 Ru; H to 1 Ru"}}, "at_the_top": {"bonds_to_the_slab_Å": {"C11–Ru(s)": [2.26], "H13–Ru(s)": [1.63]}, "own_bonds_Å": {"Ru1–C2": 2.21, "Ru1–C5": 2.25, "C2–C5": 1.44, "C5–C6": 1.5, "Ru1–C10": 2.23, "C5–C10": 1.43, "Ru1–C11": 2.25, "C10–C11": 1.45, "C10–C14": 1.51, "Ru1–C18": 1.91, "C18–O19": 1.16, "Ru1–C20": 1.92, "C20–O21": 1.16, "Ru1–C22": 1.92, "C22–O23": 1.15}, "bader_charge_e": -0.37, "bader_charges_e": {"Ru1": 0.83, "C2": -0.19, "C5": -0.08, "C6": 0.03, "C10": -0.09, "C11": -0.32, "C14": 0.02, "C18": 0.9, "O19": -1.14, "C20": 0.93, "O21": -1.12, "C22": 0.93, "O23": -1.12}, "work_function_eV": {"the_layer_alone": 4.12, "with_it": 4.26}, "wavenumbers_cm-1": "390i 26 31 50 53 65 67 75 83 96 110 124 152 161 189 210 224 263 333 350 380 388 431 435 438 448 460 476 483 491 517 533 556 566 604 716 784 878 908 938 975 983 1004 1011 1091 1177 1219 1303 1348 1361 1386 1404 1415 1426 1440 1447 1855 1941 1965 2024 2881 2899 2914 2975 2988 2995 3016 3033 3068", "to_the_nearest_spectators_Å": ["O19–H(l) 2.37", "C18–H(l) 2.68"], "structure_Å": "Ru1 0.00 0.00 4.13; C2 -1.26 -1.33 2.89; H3 -1.36 -0.79 1.94; H4 -2.19 -1.75 3.27; C5 -0.05 -2.04 3.20; C6 -0.11 -3.38 3.88; H7 0.70 -3.54 4.60; H8 -1.08 -3.51 4.39; H9 -0.04 -4.17 3.11; C10 1.19 -1.40 2.88; C11 1.14 -0.12 2.19; H12 2.07 0.44 2.29; H13 -0.10 1.02 1.27; C14 2.51 -2.01 3.29; H15 3.31 -1.26 3.27; H16 2.79 -2.79 2.55; H17 2.48 -2.47 4.28; C18 -0.91 1.68 4.04; O19 -1.42 2.72 4.04; C20 1.55 0.73 4.98; O21 2.52 1.16 5.44; C22 -0.81 -0.60 5.77; O23 -1.31 -1.00 6.73; Ru(s) 0.56 0.19 0.03; H(l) -3.05 1.95 2.50; H(l) 0.81 3.25 2.71"}}, "notes": ["In RPBE the reactant lies above the free molecule at this structure, so barriers and rates from that state mean little there."], "run_times": ["a search for a fragment's layers with the learned potential PET-MAD (256 atoms): 8,240 s on 16 vCPUs (AMD EPYC).", "anneals by molecular dynamics, and relaxations with a learned potential, and not DFT (144 atoms): 32 s on one shared H100.", "relaxations with a learned potential, and not DFT (144 atoms): 2 s on one shared H100.", "rev-vdW-DF2 relaxation of a slab in our DFT code, 4 runs (144 atoms): 209 to 450 s each on 16 vCPUs (AMD EPYC).", "rev-vdW-DF2 single point on a slab in our DFT code, with a search for lower electronic states, 3 runs (144 to 167 atoms): 109 to 611 s each on 16 vCPUs (AMD EPYC).", "a search for a fragment's poses with the learned potential PET-MAD (135 atoms): 1,306 s on 16 vCPUs (AMD EPYC).", "a search for a step's saddles with the learned potential PET-MAD, 2 runs (135 to 167 atoms): 3,613 to 3,622 s each on 16 vCPUs (AMD EPYC).", "a search for a fragment's poses among spectators with the learned potential PET-MAD (167 atoms): 1,257 s on 16 vCPUs (AMD EPYC).", "rev-vdW-DF2 search for a saddle and its ends in our DFT code, with the learned potential PET-MAD choosing the steps (167 atoms): 3,390 s on 16 vCPUs (AMD EPYC).", "r²SCAN+rVV10 single point on a slab in our DFT code, with a search for lower electronic states, 2 runs (144 to 167 atoms): 268 to 507 s each on 16 vCPUs (AMD EPYC).", "optB88-vdW single point on a slab in our DFT code, with a search for lower electronic states, 2 runs (144 to 167 atoms): 97 to 118 s each on 16 vCPUs (AMD EPYC).", "RPBE single point on a slab in our DFT code, with a search for lower electronic states, 2 runs (144 to 167 atoms): 84 to 92 s each on 16 vCPUs (AMD EPYC).", "rev-vdW-DF2 force constants of an adsorbate by finite differences in our DFT code, 4 runs (167 atoms): 943 to 1,727 s each on 16 vCPUs (AMD EPYC, Intel Xeon)."]}